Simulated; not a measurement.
{"title": "BCl* → B* + Cl*, bridging the two atoms of one dimer (Ge and Ge) on Si(001)-2×1, with its top layer of Ge", "sort": "decomposition of an adsorbed fragment", "process": "epitaxy on Si from the vapour, or its doping, pretreatment or contamination", "equation": "BCl* → B* + Cl*", "surface": "Si(001)-2×1, with its top layer of Ge: rows of dimers, eight to a cell. It is clean but for the reacting site. The site is the two atoms of one dimer (Ge and Ge), which the group bridges. In the equation, * marks a group on the surface.", "series": [{"series": "decomposition of an adsorbed fragment, as the reaction changes (crystal: Si; face: (001)-2×1; cover of the other sites: none; top layers: with its top layer of Ge; bridging the two atoms of one dimer (Ge and Ge))", "what_changes": "the reaction", "here": "BCl* → B* + Cl*"}, {"series": "decomposition of an adsorbed fragment, as the top layers change (reaction: BCl* → B* + Cl*; crystal: Si; face: (001)-2×1; cover of the other sites: none; site: the two atoms of one dimer, bridged)", "what_changes": "the top layers", "here": "with its top layer of Ge, bridging the two atoms of one dimer (Ge and Ge)"}, {"series": "decomposition of an adsorbed fragment, as the site changes (reaction: BCl* → B* + Cl*; crystal: Si; face: (001)-2×1; cover of the other sites: none; top layers: with its top layer of Ge)", "what_changes": "the site", "here": "bridging the two atoms of one dimer (Ge and Ge)"}], "method": {"slab": "The slab has 7 atomic layers, and was built at the bulk's r²SCAN+rVV10 lattice constants. Its lowest two layers are held, as is the underside's ending of H. The top's reconstruction and cover were chosen, and weren't tested against others. For this record DFT relaxed all but the 64 held atoms of the slab's 146 (BGe₁₆Si₉₆H₃₂Cl), in a periodic cell of 15.37 by 15.37 Å at 90° (2.36 nm²) that is 25 Å high. Any DFT that went into making the slab beforehand, as for its lattice constants, was done in our DFT code, another plane-wave PAW code.", "dft": "Plane-wave PAW DFT in VASP 6.6.1, with a cutoff of 500 eV, the single k-point (0.25, 0.25), Gaussian smearing of 0.02 eV and a dipole correction. The PAW datasets are VASP's B_GW, Cl_h, Ge_d, H_GW and Si, whose projectors are applied in real space on slabs. Structures were converged on r²SCAN+rVV10's own forces, to 0.03 eV/Å unless a doubt says otherwise, by our optimiser, in which a learned potential only chooses the next point. Each energy is then a single point from a fresh start, with its total moment held at a whole number. Where a closed shell on a slab had orbitals that polarise easily, or a narrow gap, a start with opposed moments was tried too, and a triplet if that won, if the gap was narrow or, in r²SCAN+rVV10, if one atom had filled and empty levels close together. A molecule with a small gap was tried at other total moments. Other methods began from r²SCAN+rVV10's moments, and on a slab kept an open shell's total. The lowest state is given, and that search can miss a lower one. The values in HSE06-D3(BJ), rev-vdW-DF2 and RPBE are such single points on r²SCAN+rVV10's structures, and not those methods' own minima or saddles. RPBE has no dispersion term, so can put a state that dispersion binds, as it does a large adsorbed molecule, far too high. Short launches in RPBE start each run, seed its spins, and print the charges of r²SCAN+rVV10's orbitals, which they then hold still. Their energies and forces, of which VASP can warn, aren't used.", "search": "Paths were searched with the potential PET-MAD (PET-MAD-S 1.6, learned from r²SCAN without spin), with D3(BJ) added. From 4 choices of reacting atoms it relaxed 99 poses with the bonds half made, tried to climb from 5 of them to saddles, and drove the bonds from 10 other starts, and found 15 paths, repeats included. 3 of the lowest paths were then tried in DFT. The record gives one that runs downhill from the gas if there is one, and otherwise the lowest, preferring those without side reactions. Each saddle has a negative curvature in DFT, and was followed down on both sides. A lower path, or another reaction altogether, may exist.", "zero_point_terms": "They are harmonic, from the vibrations of 8 atoms at and around the reacting bonds, with all the others held. Each is for r²SCAN+rVV10's own states, and needn't suit a method whose value is between others. DFT's are from central differences of 0.03 Å, which soften the turning of an X–H, so that a free H₂'s or HF's reads up to about 200i cm⁻¹. "}, "known_errors": ["This sort of step missed our check against measurements. Against a barrier that we estimated from the measured lifetime of SiH₃ on Si(001) and an assumed prefactor, with zero-point terms added and the lowest of our mechanisms, r²SCAN+rVV10 was 0.34 eV too low (36% of its size). On the same structures the error was 0.34 eV (37%) in HSE06-D3(BJ), 0.53 eV (56%) in rev-vdW-DF2, 0.40 eV (43%) in RPBE. These checks, and any counts of repeated searches, are from calculations in our DFT code, another code. On our DFT code's structures for 81 cases, VASP's barriers and energies differed from that code's by a mean 0.016 eV in r²SCAN+rVV10 (1.4% of their mean size), by 0.009 eV or less in HSE06-D3(BJ) and RPBE (under 1%), and by 0.031 eV in rev-vdW-DF2 (3%). In the 38 quickest of 64 cases that were repeated whole, r²SCAN+rVV10's values differed by a median 0.013 eV (1%). But three of those searches ended with another path or site, and had values up to fourfold, or 1.5 eV, apart.", "In 94 random steps of this kind, a second search with two to four times the tries found a path more than 0.1 eV lower, or one with no barrier, in 6, where barriers averaged 1.0 eV. Six slower ones hadn't ended, and neither search can find a mechanism that wasn't among its routes.", "In our DFT code, a finer k-mesh moved barriers and reaction energies by under 0.01 eV on average (under 1%), and by 0.17 eV at most.", "Energies are electronic ones, extrapolated to no smearing, with no zero-point, thermal or entropy terms and no spin–orbit coupling. They hold for this slab and coverage, and the slab's size wasn't varied for this case."], "doubts": ["Some of these results are doubtful; see the notes after them."], "reacting_bonds": {"site_and_mechanism": "the group's Cl moves to a surface Ge atom that is two bonds from its site", "bonds_to_form": ["Cl146–Ge7"], "bonds_to_break": ["B145–Cl146"]}, "outcome": "One saddle was found on the path.", "values": [{"quantity": "barrier", "definition": "The energy of the saddle less that of the surface before the step.", "eV": {"r²SCAN+rVV10": 1.42, "HSE06-D3(BJ)": 1.52, "rev-vdW-DF2": 1.37, "RPBE": 1.49}, "agreement": "The slab's 3 methods with dispersion span 0.15 eV, or 11% of r²SCAN+rVV10's value.", "zero_point_term_to_add_eV": {"r²SCAN+rVV10": -0.02}}, {"quantity": "reverse barrier", "definition": "The energy of the saddle less that of the path's end.", "eV": {"r²SCAN+rVV10": 0.49, "HSE06-D3(BJ)": 0.54, "rev-vdW-DF2": 0.42, "RPBE": 0.48}, "agreement": "The slab's 3 methods with dispersion span 0.12 eV, or 24% of r²SCAN+rVV10's value.", "zero_point_term_to_add_eV": {"r²SCAN+rVV10": -0.01}}, {"quantity": "reaction energy", "definition": "The energy of the path's end less that of the surface before the step. It's negative where the step releases energy. The product is the minimum in which this path ends, and may not be the lowest.", "eV": {"r²SCAN+rVV10": 0.94, "HSE06-D3(BJ)": 0.98, "rev-vdW-DF2": 0.95, "RPBE": 1.01}, "agreement": "The slab's 3 methods with dispersion agree on the sign, and span 0.04 eV, or 4% of r²SCAN+rVV10's value. RPBE, without dispersion, has the same sign as r²SCAN+rVV10.", "zero_point_term_to_add_eV": {"r²SCAN+rVV10": -0.01}}, {"quantity": "reaction energy to the lowest product found", "definition": "The same equation's energy, to the lowest product of a separate search over sites and conformers, which a learned potential proposed and DFT relaxed. No path to that product was calculated. This case's series take this value. Its route or site, before it relaxed: the group's Cl moves to a surface Ge atom that is two bonds from its site. In it Ge16 is bonded to Cl146, Si28, Si32 and Ge15; B145 is bonded to Ge12, Ge11, Si28 and Si24; Cl146 is bonded to Ge16.", "eV": {"r²SCAN+rVV10": 0.24, "HSE06-D3(BJ)": 0.15, "rev-vdW-DF2": 0.1, "RPBE": 0.16}, "agreement": "The slab's 3 methods with dispersion agree on the sign, and span 0.14 eV, or 58% of r²SCAN+rVV10's value. RPBE, without dispersion, has the same sign as r²SCAN+rVV10."}], "rate_constants": {"about": "log₁₀ of rates in s⁻¹ over one saddle at one site, by harmonic transition-state theory. Each takes its method's energies, and r²SCAN+rVV10's quantum vibrations of the atoms that the zero-point terms cover, with those under 50 cm⁻¹ raised to that. The spread is that of the methods with dispersion. It isn't the whole error, since tunnelling, other paths, anharmonic motion and the other atoms' entropy are left out. None is given where a barrier is too low for the theory, or from a molecule that the method binds by under 3kT. They haven't been checked against measurements, and aren't rates of growth or etching.", "tables": [{"of": "From the surface before the step over the saddle.", "rates": [{"celsius": 400, "log10_per_second": {"r²SCAN+rVV10": 1.5, "HSE06-D3(BJ)": 0.8, "rev-vdW-DF2": 1.9, "RPBE": 1.0}, "spread_in_decades": 1.1}, {"celsius": 600, "log10_per_second": {"r²SCAN+rVV10": 3.9, "HSE06-D3(BJ)": 3.4, "rev-vdW-DF2": 4.2, "RPBE": 3.5}, "spread_in_decades": 0.8}, {"celsius": 800, "log10_per_second": {"r²SCAN+rVV10": 5.5, "HSE06-D3(BJ)": 5.0, "rev-vdW-DF2": 5.7, "RPBE": 5.1}, "spread_in_decades": 0.7}, {"celsius": 1000, "log10_per_second": {"r²SCAN+rVV10": 6.5, "HSE06-D3(BJ)": 6.1, "rev-vdW-DF2": 6.7, "RPBE": 6.2}, "spread_in_decades": 0.6}]}, {"of": "Backwards from the path's end over the saddle.", "rates": [{"celsius": 400, "log10_per_second": {"r²SCAN+rVV10": 8.5, "HSE06-D3(BJ)": 8.1, "rev-vdW-DF2": 9.0, "RPBE": 8.5}, "spread_in_decades": 0.9}, {"celsius": 600, "log10_per_second": {"r²SCAN+rVV10": 9.3, "HSE06-D3(BJ)": 9.0, "rev-vdW-DF2": 9.7, "RPBE": 9.3}, "spread_in_decades": 0.7}, {"celsius": 800, "log10_per_second": {"r²SCAN+rVV10": 9.8, "HSE06-D3(BJ)": 9.6, "rev-vdW-DF2": 10.1, "RPBE": 9.8}, "spread_in_decades": 0.5}, {"celsius": 1000, "log10_per_second": {"r²SCAN+rVV10": 10.2, "HSE06-D3(BJ)": 10.0, "rev-vdW-DF2": 10.4, "RPBE": 10.2}, "spread_in_decades": 0.4}]}]}, "notes": ["The path was built on another form of the surface, to which the potential relaxed it. In DFT that lies 0.09 eV above the prepared one, whose place it takes as the reference.", "HSE06-D3(BJ)'s exact exchange is on VASP's coarser grid (PRECFOCK = Fast). "], "states": {"about": "All of these are r²SCAN+rVV10's, unless a key names another method. An atom's number is its place in the cell, and a bonded neighbour is any atom within about 1.3 times the sum of the covalent radii, which at a saddle can be a mere contact. Energies count from the surface before the step, with any arriving gas far away. An imaginary wavenumber is from DFT's curvature along a direction that the optimiser's model gave, so its size is roughly a lower limit. A slab's gap and edges are those of the whole thin slab at its k-points, surface states and underside included, so they aren't the material's own. Those points omit Γ, so they can overstate even the slab's gap, and serve only to compare states. The dipole is the whole cell's, and is positive where its positive end is on top. Bader's charges are left out where their basins were doubtful, and on a slab with covalent bonds between like atoms, where their signs can mislead. Hirshfeld's are on another scale, and are usually several times smaller. ", "in_order": [{"state": "the surface before the step", "is": "a minimum", "energy_eV": 0.0, "lengths_Å": {"Cl146–Ge7": 6.19, "B145–Cl146": 1.73}, "bonded_neighbours_Å": {"Ge7": "Si19 2.37, Si23 2.37, Ge8 2.51", "B145": "Cl146 1.73, Ge12 1.99, Ge11 2.04", "Cl146": "B145 1.73"}, "hirshfeld_charges_e": {"Ge7": 0.1, "B145": -0.01, "Cl146": -0.01}, "gap_eV": {"r²SCAN+rVV10": 0.73, "HSE06-D3(BJ)": 1.06}, "band_edges_from_the_vacuum_eV": {"r²SCAN+rVV10": {"highest_filled": -5.19, "lowest_empty": -4.46}, "HSE06-D3(BJ)": {"highest_filled": -5.26, "lowest_empty": -4.21}}, "dipole_e_Å": -0.08}, {"state": "the path's start", "is": "a minimum", "energy_eV": 0.0, "lengths_Å": {"Cl146–Ge7": 4.04, "B145–Cl146": 1.73}}, {"state": "the saddle", "is": "a saddle", "energy_eV": 1.42, "lengths_Å": {"Cl146–Ge7": 2.33, "B145–Cl146": 2.64}, "angles_deg": {"B145–Cl146–Ge7": 96}, "bonded_neighbours_Å": {"Ge7": "Cl146 2.33, Si23 2.41, Si19 2.45, Ge8 2.53", "B145": "Ge11 1.95, Ge12 1.99", "Cl146": "Ge7 2.33"}, "hirshfeld_charges_e": {"Ge7": 0.09, "B145": -0.05, "Cl146": -0.12}, "gap_eV": {"r²SCAN+rVV10": 0.91, "HSE06-D3(BJ)": 1.27}, "dipole_e_Å": -0.3}, {"state": "the path's end", "is": "a minimum", "energy_eV": 0.94, "lengths_Å": {"Cl146–Ge7": 2.21, "B145–Cl146": 4.55}, "bonded_neighbours_Å": {"Ge7": "Cl146 2.21, Si23 2.39, Si19 2.40, Ge8 2.58", "B145": "Ge11 1.94, Ge12 1.94", "Cl146": "Ge7 2.21"}, "hirshfeld_charges_e": {"Ge7": 0.08, "B145": -0.06, "Cl146": -0.18}, "gap_eV": {"r²SCAN+rVV10": 0.89, "HSE06-D3(BJ)": 1.25}, "dipole_e_Å": -0.4}]}, "structures": {"about": "Positions in Å of the reacting groups and the atoms that hold them, with the vacuum along +z. The slab is periodic in its plane, so two bonded atoms may be printed a cell apart. The minima and saddles are r²SCAN+rVV10's.", "the path's start": "Ge7 8.70 3.80 14.65; Ge8 11.08 3.83 15.40; Ge11 8.10 7.69 15.15; Ge12 11.13 7.72 15.01; Si19 7.77 1.79 13.80; Si23 7.75 5.79 13.76; B145 9.71 7.31 16.34; Cl146 9.69 6.25 17.71", "the saddle": "Ge7 8.70 3.94 14.94; Ge8 11.18 3.80 15.37; Ge11 8.10 7.70 14.85; Ge12 10.95 7.56 14.93; Si19 7.78 1.90 13.93; Si23 7.76 5.71 13.61; B145 9.44 7.34 16.21; Cl146 8.40 5.04 16.97", "the path's end": "Ge7 8.49 3.79 15.01; Ge8 11.02 3.83 15.46; Ge11 8.19 7.68 14.90; Ge12 11.12 7.67 14.83; Si19 7.79 1.84 13.80; Si23 7.75 5.67 13.71; B145 9.69 7.73 16.13; Cl146 7.38 3.89 16.91"}, "notes_on_the_results": {"doubts": ["A further relaxation, which began with an unpaired electron on each lone dangling bond, lowered the surface before the step by 0.09 eV in r²SCAN+rVV10, and the values use that form. The way to it wasn't calculated, and any other state with two such bonds may be too high by about as much."]}, "run_times": ["relaxations with the learned potential PET-MAD and D3(BJ) (146 atoms): 46 s on 8 vCPUs (AMD EPYC).", "r²SCAN+rVV10 relaxation in VASP, with the learned potential PET-MAD choosing the steps, 11 runs (146 to 149 atoms): 1,005 to 11,965 s each on 32 vCPUs (AMD EPYC).", "r²SCAN+rVV10 single point in VASP, after a rough start in RPBE, 10 runs (146 atoms): 2,717 to 4,820 s each on 32 vCPUs (AMD EPYC, Intel Xeon).", "search for the step's paths with the learned potential PET-MAD and D3(BJ) (146 atoms): 773 s on 16 vCPUs (AMD EPYC).", "r²SCAN+rVV10 search for saddles and their ends in VASP, with the learned potential PET-MAD choosing the steps (146 atoms): 9,921 s on 32 vCPUs (Intel Xeon).", "rev-vdW-DF2 single point in VASP, after a rough start in RPBE, 4 runs (146 atoms): 1,034 to 2,103 s each on 16 vCPUs (AMD EPYC, Intel Xeon).", "RPBE single point in VASP, after a rough start in RPBE, 4 runs (146 atoms): 782 to 1,286 s each on 16 vCPUs (AMD EPYC, Intel Xeon).", "HSE06-D3(BJ) single point in VASP, after a rough start in RPBE, 4 runs (146 atoms): 1,440 to 11,010 s each on 32 vCPUs (AMD EPYC, Intel Xeon).", "r²SCAN+rVV10 force constants by finite differences in VASP, 3 runs (146 atoms): 6,400 to 8,708 s each on 32 vCPUs (AMD EPYC, Intel Xeon).", "search for the lowest product with the learned potential PET-MAD and D3(BJ) (146 atoms): 638 s on 16 vCPUs (AMD EPYC)."]}